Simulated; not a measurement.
{"formula": "KAl(CO3)(OH)2", "space_group": "Cmcm", "property": "electric field gradients and quadrupole couplings", "method": {"name": "r²SCAN", "program": "dft", "known_error": "In our tests on 74 crystals, 83 quadrupole couplings of various elements lay typically 10% from the measured ones, and within 25% four times in five, though small ones can be far off."}, "notes": ["The gradients are for atoms at rest. Vzz is the tensor's principal value of largest size. A coupling is the size of eQVzz/h, for the isotope's tabulated quadrupole moment Q (Stone, IAEA, INDC(NDS)-0833, 2021). A site's number counts its element's sites in the structure's order.", "Our tests had no ²H. Where water or a CH₃, NH₃ or NH₄ group turns, a measured coupling is an average, and can be far smaller.", "The remaining notes are on the crystal's structure and ground state.", "The gap in r²SCAN is typically 20 to 30% too narrow, by our tests."], "caution": "Some of these results are doubtful; see the notes after them.", "structure": {"cell": {"a": 6.272, "b": 11.956, "c": 5.641}, "sites": [["K", "4c", 0, 0.3419, 0.25], ["Al", "4a", 0, 0, 0], ["H", "8g", 0.2127, 0.5803, 0.25], ["C", "4c", 0, 0.788, 0.25], ["O", "4c", 0, 0.6819, 0.25], ["O", "8f", 0, 0.1584, 0.5505], ["O", "8g", 0.1998, 0.0131, 0.25]], "relaxed_in": "r²SCAN", "starting_structure": "a calculated one from the Materials Project"}, "values": {"sites": {"K": {"Vzz_1e21_V_per_m2": 2.46, "asymmetry": 0.2, "isotope": "39K", "quadrupole_coupling_size_MHz": 3.59, "highest_NQR_line_MHz": 1.81}, "Al": {"Vzz_1e21_V_per_m2": 1.14, "asymmetry": 0.6, "Vzz_axis": "towards a neighbouring O", "isotope": "27Al", "quadrupole_coupling_size_MHz": 4.05, "highest_NQR_line_MHz": 1.15}, "H": {"Vzz_1e21_V_per_m2": 3.73, "asymmetry": 0.04, "isotope": "2H", "quadrupole_coupling_size_MHz": 0.258, "highest_NQR_line_MHz": 0.196}, "C": {"Vzz_1e21_V_per_m2": 2.79, "asymmetry": 0.35}, "O1": {"Vzz_1e21_V_per_m2": -13.3, "asymmetry": 0.8, "isotope": "17O", "quadrupole_coupling_size_MHz": 8.25, "highest_NQR_line_MHz": 2.25}, "O2": {"Vzz_1e21_V_per_m2": 12.7, "asymmetry": 0.68, "isotope": "17O", "quadrupole_coupling_size_MHz": 7.89, "highest_NQR_line_MHz": 2.2}, "O3": {"Vzz_1e21_V_per_m2": 10.9, "asymmetry": 0.46, "isotope": "17O", "quadrupole_coupling_size_MHz": 6.77, "highest_NQR_line_MHz": 1.96}}}, "ground_state": {"method": "r²SCAN", "program": "dft", "energy_above_hull_meV_per_atom": 0, "magnetic_order": "none"}, "notes_on_the_results": {"notes": ["By Löwdin's projections, Al's p orbital along the axis of Vzz holds 0.41 electrons, and the two across it 0.41 each on average. These counts move charge from anions to cations, so they compare only between sites with like neighbours, and to about 0.03 electron. In our tests an imbalance of under 0.2 electron followed the gradient poorly.", "Where the asymmetry is near 1, Vzz's sign and axis say little."]}, "run_times": {"this_property": ["r²SCAN single point with electric field gradients (20 atoms, 200 k-points): 13 s on 4 vCPUs (AMD EPYC).", "r²SCAN single point (20 atoms, 200 k-points): 17 s on 4 vCPUs (AMD EPYC).", "Together these used 2.0 vCPU-minutes."]}}